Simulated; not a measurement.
{"material": "Al₀.₅₆₂₅Ga₀.₄₃₇₅N/In₀.₃₁₂₅Al₀.₆₂₅Ga₀.₀₆₂₅N on GaN(0001)", "family": "junctions of wurtzite nitrides and oxides", "design": {"substrate": "GaN", "face": "0001", "first": "Al0.5625Ga0.4375N", "second": "In0.3125Al0.625Ga0.0625N"}, "junction": "Al₀.₅₆₂₅Ga₀.₄₃₇₅N/In₀.₃₁₂₅Al₀.₆₂₅Ga₀.₀₆₂₅N on GaN(0001)", "substrate": "GaN", "face": "0001", "method": "VASP 6.6.1, with our DFT code for larger cells. Each layer is strained to the substrate's lattice and relaxed in r²SCAN+rVV10. Its band edges are HSE06's, plus the shift that spin–orbit coupling gives the valence edge in r²SCAN. A superlattice of the two, relaxed in r²SCAN, lines them up. An alloy's conduction edge is the centre of its lowest unfolded valley. For the second layer, our DFT code then relaxed the small cell and several random ones of 256 atoms in r²SCAN+rVV10, under the same strain, and calculated their levels in HSE06. The random cells' mean edges take the place of the small cell's. They are lined up with that cell by the mean potential at their atoms. The two programs' energies are matched at the small cell's highest filled and lowest empty levels, and our DFT code's unfolded weights are scaled to match VASP's in the small cell. The superlattice, the spin–orbit shift and the structures that are shown are the small cell's.", "check_against_measurements": {"summary": "Against ten measured wurtzite junctions, all with GaN or ZnO as one side, changes in the barrier for holes were worse than predicting none. That comes from ScAlN on GaN, which missed a second-hand value (Jin et al., 2020, as quoted by Lonergan et al., 2026) by 0.79 eV. Our DFT code gives the same barrier within 0.01, and the cause is unchecked. Scandium was left out of these rules after that was seen. The other nine missed by 0.07 on average, where their measured barriers average only 0.11 and none is over 0.25, so they miss the bar too. Of four barriers for electrons, two came out at about half the measured value, and one at over twice it. Larger barriers are unchecked, and the gaps weren't scored.", "properties": {"barrier for electrons": {"bar": "missed, with only four measured junctions against the six needed, which were 0.18 eV off on barriers that average 0.33", "least_change_taken_as_resolved": "0.35 eV"}, "barrier for holes": {"bar": "missed, with an error in a change of 0.25 eV, or 0.09 without one junction with scandium, where predicting no change has 0.17 and the bar is half of that", "least_change_taken_as_resolved": "0.35 eV"}}, "failed": {"barrier for holes, counting one junction with scandium, which was then left out of the family": "an error in a change of 0.25 eV, against a bar of 0.09 and 0.17 for predicting no change"}}, "limits": "The atoms are at rest and the interfaces abrupt. Each layer is taken as coherent and uniform, whether or not it could be grown so. This method's gaps are mostly too small, by up to about 0.3 eV in cubic III–V compounds, 0.5 in cubic II–VI ones and 0.9 in ZnO, so it can close a narrow gap that is really open. On this polar face the layers' polarisation gives them fields. The barriers are the steps at the interfaces, without those. In the second layer, the small cell lines indium up in a chain, which tends to lift and split its top valence levels. That is why the edges are from larger cells. The splitting and the structures that are shown, the superlattice's too, have the chain, and aren't the random alloy's. The random cells' standard errors are only from the scatter between them, and their edges aren't known to have converged with their size. In the second layer, the highest level of some random cells is a tail state with little of Γ's weight, and their band itself lies lower. The alloy of the first layer has only its small cell. An alloy's small cell can split its top valence bands without any strain, which lifts its valence edge. The small cell also mixes the valleys, so the conduction edge can lie 0.3 eV or more above the cell's lowest level, and is then uncertain by about 0.1. The line-up is the mean over two cuts of the alloy's cell, of which the first is shown. The check against measurements was made without the larger cells, so it doesn't test that step.", "definition": "A barrier is the step in energy that a carrier meets in passing from the first layer into the second, as the mean of the superlattice's two interfaces. For electrons it is the second layer's conduction edge less the first's, and for holes the first layer's valence edge less the second's.", "barriers_eV": {"HSE06": {"electrons": -0.963, "holes": -0.184}, "HSE06 with spin–orbit coupling": {"electrons": -0.963, "holes": -0.185}}, "alignment_as_calculated": "of type I, with both carriers in the second layer, though its smaller barrier is near enough to zero for the method's error to change the type", "fields_along_0001_in_the_superlattices_layers_MV_per_cm": [4.1, -3.8], "first_layer": {"material": "Al0.5625Ga0.4375N", "cell": "one special quasirandom structure of 32 atoms", "unstrained_a_by_Vegards_law_A": 3.137, "mean_strain_in_plane_percent": 1.43, "strain_along_growth_axis_percent": -0.57, "mean_tensile_stress_in_plane_GPa": 6.7, "mean_bond_lengths_A": {"Al–N": 1.907, "Ga–N": 1.958}, "band_gap_eV": {"HSE06": 4.216, "HSE06 with spin–orbit coupling": 4.217}, "HSE06_valleys_above_conduction_edge_eV": {"Γ": [0.0], "U": [1.55, 1.55, 1.56], "K": [2.13], "M": [2.16, 2.17, 2.17]}, "r2SCAN_splitting_of_top_two_valence_bands_by_strain_and_the_cells_low_symmetry_eV": 0.149, "structure_before_relaxing": {"cell_A": [[6.364, 0.0, 0.0], [-3.182, 5.511, 0.0], [0.0, 0.0, 10.038]], "symbols": ["Al", "N", "Al", "N", "Ga", "N", "Al", "N", "Ga", "N", "Al", "N", "Al", "N", "Ga", "N", "Al", "N", "Ga", "N", "Al", "N", "Ga", "N", "Ga", "N", "Al", "N", "Al", "N", "Ga", "N"], "positions_A": [[0.0, 1.837, 1.255], [0.0, 1.837, 3.137], [1.591, 0.919, 3.764], [1.591, 0.919, 0.627], [0.0, 1.837, 6.274], [0.0, 1.837, 8.156], [1.591, 0.919, 8.783], [1.591, 0.919, 5.646], [-1.591, 4.593, 1.255], [-1.591, 4.593, 3.137], [0.0, 3.674, 3.764], [0.0, 3.674, 0.627], [-1.591, 4.593, 6.274], [-1.591, 4.593, 8.156], [0.0, 3.674, 8.783], [0.0, 3.674, 5.646], [3.182, 1.837, 1.255], [3.182, 1.837, 3.137], [4.773, 0.919, 3.764], [4.773, 0.919, 0.627], [3.182, 1.837, 6.274], [3.182, 1.837, 8.156], [4.773, 0.919, 8.783], [4.773, 0.919, 5.646], [1.591, 4.593, 1.255], [1.591, 4.593, 3.137], [3.182, 3.674, 3.764], [3.182, 3.674, 0.627], [1.591, 4.593, 6.274], [1.591, 4.593, 8.156], [3.182, 3.674, 8.783], [3.182, 3.674, 5.646]]}, "structure_after_relaxing": {"cell_A": [[6.364, 0.0, 0.0], [-3.182, 5.511, 0.0], [0.0, 0.0, 10.066]], "symbols": ["Al", "N", "Al", "N", "Ga", "N", "Al", "N", "Ga", "N", "Al", "N", "Al", "N", "Ga", "N", "Al", "N", "Ga", "N", "Al", "N", "Ga", "N", "Ga", "N", "Al", "N", "Al", "N", "Ga", "N"], "positions_A": [[0.008, 1.834, 1.248], [0.039, 1.856, 3.154], [1.594, 0.922, 3.758], [1.594, 0.955, 0.634], [0.009, 1.836, 6.264], [0.036, 1.815, 8.214], [1.596, 0.917, 8.791], [1.628, 0.901, 5.65], [-1.592, 4.598, 1.264], [-1.593, 4.593, 3.229], [-0.002, 3.669, 3.766], [-0.003, 3.639, 0.668], [-1.591, 4.597, 6.245], [-1.592, 4.638, 8.152], [-0.004, 3.68, 8.779], [-0.002, 3.709, 5.663], [3.175, 1.836, 1.251], [3.143, 1.86, 3.15], [4.77, 0.926, 3.756], [4.771, 0.957, 0.694], [3.175, 1.838, 6.261], [3.143, 1.815, 8.158], [4.765, 0.919, 8.789], [4.739, 0.904, 5.709], [1.593, 4.589, 1.264], [1.594, 4.55, 3.217], [3.184, 3.667, 3.775], [3.185, 3.636, 0.659], [1.592, 4.587, 6.244], [1.59, 4.594, 8.14], [3.184, 3.674, 8.77], [3.185, 3.669, 5.682]]}}, "second_layer": {"material": "In0.3125Al0.625Ga0.0625N", "cell": "one special quasirandom structure of 32 atoms, and 12 random cells of 256 for its edges", "unstrained_a_by_Vegards_law_A": 3.245, "mean_strain_in_plane_percent": -1.94, "strain_along_growth_axis_percent": 1.58, "mean_tensile_stress_in_plane_GPa": -7.2, "mean_bond_lengths_A": {"Al–N": 1.899, "Ga–N": 1.977, "In–N": 2.101}, "band_gap_eV": {"HSE06": 3.07, "HSE06 with spin–orbit coupling": 3.069}, "standard_errors_of_the_random_cells_mean_eV": {"valence_edge": 0.029, "conduction_edge": 0.016, "gap": 0.039}, "small_cells_HSE06_valleys_above_its_own_conduction_edge_eV": {"Γ": [0.0], "U": [1.99, 2.02, 2.02], "K": [2.58], "M": [2.87, 2.95, 2.88]}, "small_cells_r2SCAN_splitting_of_top_two_valence_bands_by_strain_and_its_low_symmetry_eV": 0.044, "small_cells_own_highest_level_above_the_valence_edge_eV": 0.14, "structure_before_relaxing": {"cell_A": [[6.364, 0.0, 0.0], [-3.182, 5.511, 0.0], [0.0, 0.0, 10.555]], "symbols": ["In", "N", "Al", "N", "In", "N", "Al", "N", "Al", "N", "In", "N", "Al", "N", "Ga", "N", "Al", "N", "Al", "N", "In", "N", "Al", "N", "Al", "N", "Al", "N", "In", "N", "Al", "N"], "positions_A": [[0.0, 1.837, 1.319], [0.0, 1.837, 3.299], [1.591, 0.919, 3.958], [1.591, 0.919, 0.66], [0.0, 1.837, 6.597], [0.0, 1.837, 8.576], [1.591, 0.919, 9.236], [1.591, 0.919, 5.937], [-1.591, 4.593, 1.319], [-1.591, 4.593, 3.299], [0.0, 3.674, 3.958], [0.0, 3.674, 0.66], [-1.591, 4.593, 6.597], [-1.591, 4.593, 8.576], [0.0, 3.674, 9.236], [0.0, 3.674, 5.937], [3.182, 1.837, 1.319], [3.182, 1.837, 3.299], [4.773, 0.919, 3.958], [4.773, 0.919, 0.66], [3.182, 1.837, 6.597], [3.182, 1.837, 8.576], [4.773, 0.919, 9.236], [4.773, 0.919, 5.937], [1.591, 4.593, 1.319], [1.591, 4.593, 3.299], [3.182, 3.674, 3.958], [3.182, 3.674, 0.66], [1.591, 4.593, 6.597], [1.591, 4.593, 8.576], [3.182, 3.674, 9.236], [3.182, 3.674, 5.937]]}, "structure_after_relaxing": {"cell_A": [[6.364, 0.0, 0.0], [-3.182, 5.511, 0.0], [0.0, 0.0, 10.597]], "symbols": ["In", "N", "Al", "N", "In", "N", "Al", "N", "Al", "N", "In", "N", "Al", "N", "Ga", "N", "Al", "N", "Al", "N", "In", "N", "Al", "N", "Al", "N", "Al", "N", "In", "N", "Al", "N"], "positions_A": [[0.018, 1.831, 1.314], [0.017, 1.711, 3.419], [1.601, 0.886, 3.916], [1.73, 0.841, 0.605], [-0.002, 1.758, 6.689], [-0.016, 1.792, 8.861], [1.605, 0.898, 9.336], [1.612, 0.746, 5.809], [-1.601, 4.615, 1.292], [-1.705, 4.674, 3.163], [-0.009, 3.724, 3.985], [-0.011, 3.833, 0.682], [-1.619, 4.594, 6.621], [-1.669, 4.626, 8.59], [-0.038, 3.715, 9.328], [-0.116, 3.726, 6.096], [3.174, 1.829, 1.312], [3.171, 1.842, 3.251], [4.767, 0.903, 3.86], [4.64, 0.862, 0.662], [3.186, 1.846, 6.631], [3.178, 1.852, 8.794], [4.737, 0.92, 9.401], [4.753, 0.886, 5.703], [1.601, 4.609, 1.283], [1.712, 4.655, 3.175], [3.2, 3.699, 3.841], [3.193, 3.671, 0.681], [1.652, 4.589, 6.7], [1.633, 4.623, 8.833], [3.191, 3.682, 9.372], [3.328, 3.746, 5.75]]}}, "superlattice_before_relaxing": {"cell_A": [[6.364, 0.0, 0.0], [-3.182, 5.511, 0.0], [0.0, 0.0, 30.995]], "symbols": ["Al", "N", "Al", "N", "Ga", "N", "Al", "N", "Ga", "N", "Al", "N", "Al", "N", "Ga", "N", "Al", "N", "Ga", "N", "Al", "N", "Ga", "N", "Ga", "N", "Al", "N", "Al", "N", "Ga", "N", "Al", "N", "Al", "N", "Ga", "N", "Al", "N", "Al", "N", "Ga", "N", "Ga", "N", "Al", "N", "In", "N", "Al", "N", "In", "N", "Al", "N", "Al", "N", "In", "N", "Al", "N", "Ga", "N", "Al", "N", "Al", "N", "In", "N", "Al", "N", "Al", "N", "Al", "N", "In", "N", "Al", "N", "In", "N", "Al", "N", "Al", "N", "In", "N", "Al", "N", "Al", "N", "Al", "N", "Al", "N"], "positions_A": [[0.008, 1.834, 1.248], [0.039, 1.856, 3.154], [1.594, 0.922, 3.758], [1.594, 0.955, 0.634], [0.009, 1.836, 6.264], [0.036, 1.815, 8.214], [1.596, 0.917, 8.791], [1.628, 0.901, 5.65], [-1.592, 4.598, 1.264], [-1.593, 4.593, 3.229], [-0.002, 3.669, 3.766], [-0.003, 3.639, 0.668], [-1.591, 4.597, 6.245], [-1.592, 4.638, 8.152], [-0.004, 3.68, 8.779], [-0.002, 3.709, 5.663], [3.175, 1.836, 1.251], [3.143, 1.86, 3.15], [4.77, 0.926, 3.756], [4.771, 0.957, 0.694], [3.175, 1.838, 6.261], [3.143, 1.815, 8.158], [4.765, 0.919, 8.789], [4.739, 0.904, 5.709], [1.593, 4.589, 1.264], [1.594, 4.55, 3.217], [3.184, 3.667, 3.775], [3.185, 3.636, 0.659], [1.592, 4.587, 6.244], [1.59, 4.594, 8.14], [3.184, 3.674, 8.77], [3.185, 3.669, 5.682], [0.008, 1.834, 11.314], [0.039, 1.856, 13.221], [1.594, 0.922, 13.824], [1.594, 0.955, 10.701], [-1.592, 4.598, 11.33], [-1.593, 4.593, 13.295], [-0.002, 3.669, 13.832], [-0.003, 3.639, 10.734], [3.175, 1.836, 11.317], [3.143, 1.86, 13.217], [4.77, 0.926, 13.823], [4.771, 0.957, 10.761], [1.593, 4.589, 11.33], [1.594, 4.55, 13.284], [3.184, 3.667, 13.842], [3.185, 3.636, 10.725], [0.018, 1.831, 16.413], [0.017, 1.711, 18.518], [1.601, 0.886, 19.015], [1.73, 0.841, 15.704], [-0.002, 1.758, 21.788], [-0.016, 1.792, 23.961], [1.605, 0.898, 24.436], [1.612, 0.746, 20.909], [-1.601, 4.615, 16.392], [-1.705, 4.674, 18.263], [-0.009, 3.724, 19.084], [-0.011, 3.833, 15.782], [-1.619, 4.594, 21.72], [-1.669, 4.626, 23.69], [-0.038, 3.715, 24.428], [-0.116, 3.726, 21.196], [3.174, 1.829, 16.412], [3.171, 1.842, 18.351], [4.767, 0.903, 18.959], [4.64, 0.862, 15.762], [3.186, 1.846, 21.73], [3.178, 1.852, 23.893], [4.737, 0.92, 24.501], [4.753, 0.886, 20.803], [1.601, 4.609, 16.382], [1.712, 4.655, 18.274], [3.2, 3.699, 18.941], [3.193, 3.671, 15.781], [1.652, 4.589, 21.8], [1.633, 4.623, 23.933], [3.191, 3.682, 24.471], [3.328, 3.746, 20.849], [0.018, 1.831, 27.01], [0.017, 1.711, 29.115], [1.601, 0.886, 29.612], [1.73, 0.841, 26.301], [-1.601, 4.615, 26.989], [-1.705, 4.674, 28.86], [-0.009, 3.724, 29.681], [-0.011, 3.833, 26.379], [3.174, 1.829, 27.009], [3.171, 1.842, 28.948], [4.767, 0.903, 29.556], [4.64, 0.862, 26.359], [1.601, 4.609, 26.979], [1.712, 4.655, 28.871], [3.2, 3.699, 29.538], [3.193, 3.671, 26.378]]}, "superlattice_after_relaxing": {"cell_A": [[6.364, 0.0, 0.0], [-3.182, 5.511, 0.0], [0.0, 0.0, 30.995]], "symbols": ["Al", "N", "Al", "N", "Ga", "N", "Al", "N", "Ga", "N", "Al", "N", "Al", "N", "Ga", "N", "Al", "N", "Ga", "N", "Al", "N", "Ga", "N", "Ga", "N", "Al", "N", "Al", "N", "Ga", "N", "Al", "N", "Al", "N", "Ga", "N", "Al", "N", "Al", "N", "Ga", "N", "Ga", "N", "Al", "N", "In", "N", "Al", "N", "In", "N", "Al", "N", "Al", "N", "In", "N", "Al", "N", "Ga", "N", "Al", "N", "Al", "N", "In", "N", "Al", "N", "Al", "N", "Al", "N", "In", "N", "Al", "N", "In", "N", "Al", "N", "Al", "N", "In", "N", "Al", "N", "Al", "N", "Al", "N", "Al", "N"], "positions_A": [[-0.005, 1.803, 1.208], [0.032, 1.83, 3.115], [1.593, 0.916, 3.725], [1.595, 0.94, 0.569], [0.011, 1.833, 6.243], [0.041, 1.814, 8.193], [1.599, 0.916, 8.785], [1.633, 0.898, 5.617], [-1.625, 4.591, 1.238], [-1.61, 4.586, 3.196], [-0.003, 3.658, 3.712], [-0.01, 3.632, 0.766], [-1.585, 4.593, 6.224], [-1.585, 4.637, 8.131], [0.001, 3.677, 8.778], [-0.0, 3.704, 5.619], [3.172, 1.835, 1.177], [3.142, 1.86, 3.088], [4.764, 0.92, 3.735], [4.754, 0.941, 0.572], [3.175, 1.831, 6.249], [3.147, 1.811, 8.144], [4.773, 0.918, 8.788], [4.736, 0.9, 5.684], [1.61, 4.589, 1.232], [1.605, 4.547, 3.18], [3.182, 3.658, 3.76], [3.176, 3.629, 0.504], [1.589, 4.582, 6.227], [1.592, 4.593, 8.122], [3.189, 3.673, 8.756], [3.185, 3.661, 5.661], [0.016, 1.838, 11.338], [0.047, 1.866, 13.257], [1.624, 0.924, 13.834], [1.598, 0.959, 10.696], [-1.588, 4.598, 11.333], [-1.588, 4.596, 13.295], [0.01, 3.698, 13.857], [0.005, 3.638, 10.732], [3.182, 1.842, 11.314], [3.153, 1.874, 13.206], [4.759, 0.926, 13.844], [4.782, 0.961, 10.759], [1.604, 4.59, 11.334], [1.609, 4.555, 13.283], [3.193, 3.669, 13.868], [3.192, 3.638, 10.708], [0.03, 1.84, 16.427], [0.025, 1.717, 18.538], [1.61, 0.888, 19.016], [1.74, 0.866, 15.709], [0.003, 1.765, 21.797], [-0.022, 1.793, 23.989], [1.598, 0.898, 24.459], [1.615, 0.747, 20.924], [-1.581, 4.619, 16.359], [-1.694, 4.678, 18.253], [-0.005, 3.732, 19.089], [0.015, 3.827, 15.747], [-1.618, 4.596, 21.734], [-1.674, 4.626, 23.721], [-0.045, 3.716, 24.458], [-0.114, 3.732, 21.212], [3.184, 1.839, 16.417], [3.181, 1.846, 18.366], [4.776, 0.907, 18.969], [4.655, 0.866, 15.786], [3.188, 1.85, 21.741], [3.169, 1.854, 23.918], [4.728, 0.92, 24.515], [4.757, 0.889, 20.821], [1.61, 4.606, 16.383], [1.719, 4.66, 18.286], [3.21, 3.706, 18.939], [3.195, 3.67, 15.785], [1.654, 4.591, 21.813], [1.625, 4.622, 23.96], [3.183, 3.682, 24.495], [3.331, 3.751, 20.863], [-0.003, 1.819, 27.029], [-0.011, 1.697, 29.143], [1.586, 0.91, 29.648], [1.718, 0.839, 26.337], [-1.618, 4.617, 27.029], [-1.732, 4.683, 28.92], [-0.012, 3.717, 29.649], [-0.024, 3.832, 26.429], [3.166, 1.826, 27.034], [3.167, 1.835, 28.986], [4.753, 0.908, 29.64], [4.623, 0.859, 26.377], [1.591, 4.617, 27.008], [1.707, 4.678, 28.91], [3.17, 3.687, 29.573], [3.181, 3.671, 26.416]]}, "run_times": ["r²SCAN+rVV10 relaxation of the 32-atom cell in our DFT code (32 atoms): 20 s on 16 vCPUs (Intel Xeon).", "HSE06 levels of the 32-atom cell in our DFT code (32 atoms): 40 s on 16 vCPUs (Intel Xeon).", "r²SCAN+rVV10 relaxation of a random cell of 256 atoms in our DFT code, 12 runs (256 atoms): 116 to 397 s each on 32 vCPUs (AMD EPYC, Intel Xeon).", "HSE06 levels of a random cell of 256 atoms in our DFT code, 6 runs (256 atoms): 104 to 280 s each on 32 vCPUs (AMD EPYC, Intel Xeon).", "HSE06 levels of a random cell of 256 atoms in our DFT code, 6 runs (256 atoms): 14 to 22 s each on one H100."]}